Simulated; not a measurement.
{"formula": "Ag5ZnGa2", "space_group": "Pbam", "property": "relaxed structure and formation energy", "method": {"name": "r²SCAN", "program": "dft", "known_error": "On alloys and other crystals with few anions or none in our tests, it missed measured formation enthalpies by 0.05 eV per atom and volumes by 1.5% on average. Its competing phases and elements may have used any of our builds. Put on one zero, their energies agreed within 0.13 meV per atom in nine of ten, but about one magnetic run in fifty ended in another state."}, "notes": ["A learned potential took the relaxation's first steps, and DFT finished it. No distortion of lower symmetry was looked for, except any that an order of spins or orbitals brings, so the crystal may be unstable against one.", "The hull is built from a list of measured and predicted phases of these elements, in the same method. Most of those were relaxed by a learned potential and then loosely by DFT, which in a few left the potential's cell as it was.", "In our tests the cohesive energies of 22 transition metals missed by 0.4 eV per atom on average, and a compound carries its elements' errors in proportion.", "The states at the Fermi level are averaged over about 0.1 eV.", "A label such as Ag1 counts that element's sites, in the structure's order.", "The formation energy is relative to fcc Ag, hcp Zn and α-Ga.", "Our list of phases has no other structure of this formula, so none was compared."], "structure": {"cell": {"a": 5.719, "b": 11.349, "c": 4.081}, "sites": [["Ag", "2a", 0, 0, 0], ["Ag", "4g", 0.0176, 0.2554, 0], ["Ag", "4h", 0.233, 0.6181, 0.5], ["Zn", "2c", 0, 0.5, 0], ["Ga", "4h", 0.2367, 0.8718, 0.5]], "relaxed_in": "r²SCAN", "before_relaxation": {"source": "a calculated one from the Alexandria database", "space_group": "Pbam", "cell": {"a": 5.744, "b": 11.282, "c": 4.247}, "sites": [["Ag", "2a", 0, 0, 0], ["Ag", "4g", 0.0248, 0.2563, 0], ["Ag", "4h", 0.2269, 0.6169, 0.5], ["Zn", "2c", 0, 0.5, 0], ["Ga", "4h", 0.2273, 0.8692, 0.5]]}}, "values": {"formation_energy_eV_per_atom": 0.022, "energy_above_hull_meV_per_atom": 51, "cohesive_energy_eV_per_atom": 2.67, "band_gap_eV": 0.0, "states_at_fermi_level_per_eV_per_atom": 0.28, "unenhanced_sommerfeld_coefficient_mJ_per_K2_per_mol_of_atoms": 0.65, "density_g_per_cm3": 9.33, "volume_Å3_per_atom": 16.55, "magnetic_order": "none", "dimensions_of_bonding": 3, "is_polar": false, "nearest_neighbours_Å": {"Ag–Zn": 2.78, "Ag–Ga": 2.8}, "neighbours": {"Ag1": "4 Ga at 2.85 Å, 2 Zn at 2.86 Å and 6 Ag (4 at 2.88 and 2 at 2.90 Å) [cuboctahedron]", "Ag2": "1 Zn at 2.78 Å, 4 Ga (2 at 2.81 and 2 at 2.89 Å) and 7 Ag at 2.86 to 2.94 Å [cuboctahedron]", "Ag3": "2 Zn at 2.78 Å, 4 Ga (1 at 2.80, 1 at 2.84 and 2 at 2.88 Å) and 6 Ag (4 at 2.88 and 2 at 2.94 Å) [cuboctahedron]", "Zn": "8 Ag (6 at 2.78 and 2 at 2.86 Å) and 4 Ga at 2.92 Å [cuboctahedron]", "Ga": "10 Ag at 2.80 to 2.89 Å and 2 Zn at 2.92 Å [cuboctahedron]"}, "shortest_distances_of_other_pairs_Å": {"Ga–Ga": 3.97}, "lowest_mixture_of_other_formulas": [{"formula": "Ag4ZnGa", "space_group": "Pnma", "share_of_atoms": 0.75, "formation_energy_eV_per_atom": -0.036, "structure_is_from": "Alexandria"}, {"formula": "Ag3Ga", "space_group": "R3", "share_of_atoms": 0.167, "formation_energy_eV_per_atom": -0.014, "structure_is_by_analogy": true}, {"formula": "Ga", "share_of_atoms": 0.083}], "energy_above_that_mixture_meV_per_atom": 51}, "notes_on_the_results": {"notes": ["No lower state came from starting with parallel spins."]}, "run_times": {"relaxation_and_ground_state": ["The learned potential PET-MAD, first guess at the structure, which DFT may not use (16 atoms): 14 s on 4 vCPUs (AMD EPYC).", "r²SCAN single point, 2 runs (16 atoms): 26 s (120 k-points, light settings) and 36 s (32 k-points, spin-polarised) on 4 vCPUs (Intel Xeon).", "r²SCAN single point, 3 runs (16 atoms): from 9 s (120 k-points, spin-polarised, light settings) to 13 s (378 k-points) on 16 vCPUs, summing to 32 s.", "r²SCAN relaxation, 2 runs (16 atoms): 26 s (378 k-points, 7 steps) and 31 s (140 k-points, 8 steps) on 16 vCPUs (Intel Xeon).", "r²SCAN single point with band energies (16 atoms, 180 k-points, bands at 170 k-points): 24 s on 16 vCPUs (Intel Xeon).", "Together these used 35 vCPU-minutes."]}}